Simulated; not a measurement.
{"formula": "C8H10K2N2Zn", "space_group": "C2/c", "property": "phonon spectrum", "method": {"name": "harmonic phonons by finite displacements in r²SCAN+rVV10", "program": "The DFT code for the forces and phonopy 4.13 for the interpolation, with our own scripts for the force constants and sums", "known_error": "In our tests of r²SCAN on insulators without moments, the highest optical frequency at Γ, without any longitudinal shift, was typically 1.3% from the measured one (91 crystals) and the entropy at 298 K 1.2% (62), with nine in ten within about 6 and 4%, but one soft polar mode was 30% too low."}, "notes": ["The force constants are from frozen waves at 6 distinct wavevectors, on a superlattice that is at least 14 Å across.", "The LO–TO splitting is from Born charges and ε∞ found by perturbation theory with r²SCAN.", "The optical frequencies at Γ are without the shift of the longitudinal modes.", "The sums over the modes are given whether or not the crystal survives to each temperature, and leave out anharmonicity and thermal expansion.", "An instability between the calculated wavevectors could be missed, as could a weak one to a uniform strain.", "The Debye temperature is that of a Debye spectrum with the same mean frequency, and can lie far from the usual one, which rests on the sound waves.", "The dispersion's lines are in the reciprocal axes of the conventional cell, and run from Γ up to the wave that doubles the primitive cell. A point with * is interpolated, which is least sure for the lowest branches, and can make a real mode imaginary. At ζ = 0 the longitudinal modes have their shift for that direction. Only the lowest and the highest modes are listed, and … stands for the rest.", "Wavevectors q are in the reciprocal axes of the conventional cell.", "The remaining notes are on the crystal's structure and ground state.", "The gap in r²SCAN+rVV10 is typically 20 to 30% too narrow, by our tests."], "caution": "Some of these results are doubtful; see the notes after them.", "values": {"has_imaginary_modes": null, "highest_frequency_cm-1": 3532, "optical_frequencies_at_gamma_cm-1": [46, 52, 53, 56, 60, 67, 69, 77, 77, 79, 90, 91, 94, 94, 101, 102, 104, 106, 112, 116, 116, 122, 126, 129, 131, 137, 139, 142, 142, 145, 147, 149, 150, 154, 158, 163, 167, 170, 171, 172, 180, 188, 191, 191, 193, 193, 200, 245, 248, 256, 258, 261, 261, 312, 317, 320, 321, 328, 329, 330, 330, 340, 341, 342, 350, 351, 353, 354, 362, 365, 367, 367, 369, 370, 378, 379, 383, 393, 402, 680, 684, 687, 695, 704, 706, 706, 714, 716, 722, 727, 728, 751, 754, 756, 757, 1155, 1161, 1177, 1202, 1638, 1641, 1652, 1654, 1658, 1662, 1666, 1670, 1994, 1995, 1997, 1998, 2008, 2009, 2011, 2013, 3359, 3360, 3360, 3360, 3370, 3370, 3370, 3370, 3409, 3410, 3411, 3413, 3510, 3511, 3512, 3512, 3524, 3525, 3527, 3529], "highest_longitudinal_frequency_at_gamma_cm-1": 3532, "frequencies_at_zone_boundary_cm-1": {"q = (1/2, 1/2, 1/2)": [24, 36, 42, 48, 51, 52, 56, 63, 67, 74, 74, 79, 82, 82, 86, 91, 94, 98, 104, 107, 108, 118, 118, 122, 124, 127, 129, 132, 133, 139, 140, 142, 146, 146, 148, 150, 156, 159, 164, 167, 172, 176, 176, 176, 178, 187, 191, 192, 193, 198, 247, 249, 258, 260, 261, 265, 312, 315, 317, 320, 325, 326, 332, 335, 341, 346, 349, 350, 351, 354, 357, 359, 365, 367, 372, 373, 380, 380, 382, 384, 402, 404, 680, 686, 688, 692, 705, 706, 714, 715, 723, 724, 726, 729, 753, 754, 755, 756, 1154, 1155, 1190, 1190, 1644, 1644, 1649, 1649, 1662, 1662, 1669, 1670, 1994, 1995, 1997, 1997, 2008, 2009, 2012, 2012, 3360, 3360, 3360, 3360, 3370, 3370, 3370, 3371, 3410, 3410, 3412, 3412, 3510, 3511, 3512, 3512, 3526, 3526, 3527, 3527], "q = (1/2, 1/2, 0)": [24, 29, 36, 38, 52, 53, 56, 62, 65, 72, 74, 80, 82, 84, 88, 92, 95, 104, 105, 106, 108, 111, 118, 120, 121, 125, 128, 129, 135, 136, 139, 142, 143, 144, 150, 152, 156, 158, 160, 169, 172, 174, 175, 184, 184, 190, 190, 193, 198, 200, 246, 251, 256, 259, 262, 263, 314, 316, 320, 323, 325, 330, 330, 334, 335, 339, 346, 349, 353, 355, 356, 358, 364, 365, 370, 374, 374, 382, 382, 388, 392, 406, 682, 684, 691, 693, 705, 707, 712, 713, 719, 721, 728, 729, 753, 755, 757, 758, 1157, 1163, 1177, 1202, 1638, 1641, 1652, 1653, 1658, 1662, 1666, 1671, 1994, 1994, 1997, 1997, 2008, 2009, 2011, 2013, 3360, 3360, 3361, 3361, 3370, 3370, 3370, 3370, 3409, 3410, 3411, 3413, 3510, 3511, 3511, 3512, 3524, 3525, 3527, 3531], "q = (1, 0, 0)": [29, 33, 37, 41, 46, 53, 58, 65, 66, 72, 73, 82, 84, 86, 89, 94, 96, 102, 106, 108, 109, 109, 114, 118, 125, 126, 127, 129, 129, 134, 137, 138, 139, 145, 147, 148, 163, 164, 165, 166, 169, 170, 175, 181, 182, 189, 191, 195, 200, 200, 249, 252, 260, 260, 261, 264, 313, 315, 318, 323, 325, 331, 333, 334, 338, 339, 344, 346, 348, 356, 356, 359, 362, 367, 371, 373, 380, 380, 381, 388, 398, 402, 679, 690, 691, 691, 705, 705, 713, 717, 720, 720, 727, 728, 751, 754, 758, 760, 1158, 1161, 1177, 1202, 1638, 1641, 1652, 1653, 1658, 1662, 1666, 1670, 1994, 1995, 1997, 1998, 2008, 2009, 2011, 2012, 3359, 3360, 3361, 3361, 3370, 3370, 3370, 3370, 3409, 3410, 3411, 3414, 3510, 3511, 3511, 3513, 3524, 3525, 3527, 3530], "q = (1, 0, 1/2)": [32, 32, 40, 40, 54, 54, 65, 65, 67, 67, 79, 79, 82, 82, 85, 85, 98, 98, 104, 104, 109, 109, 114, 114, 130, 130, 133, 133, 136, 136, 142, 142, 145, 145, 150, 150, 156, 156, 159, 159, 174, 174, 178, 178, 186, 186, 191, 191, 193, 193, 250, 250, 261, 261, 265, 265, 314, 314, 317, 317, 325, 325, 328, 328, 344, 344, 353, 353, 354, 354, 361, 361, 364, 364, 374, 374, 376, 376, 384, 384, 402, 402, 682, 682, 692, 692, 706, 706, 715, 715, 724, 724, 725, 725, 753, 753, 757, 757, 1155, 1155, 1190, 1190, 1644, 1644, 1649, 1649, 1662, 1662, 1670, 1670, 1995, 1995, 1997, 1997, 2009, 2009, 2012, 2012, 3360, 3360, 3360, 3360, 3370, 3370, 3371, 3371, 3410, 3410, 3412, 3412, 3511, 3511, 3512, 3512, 3526, 3526, 3527, 3527], "q = (0, 0, 1/2)": [37, 37, 45, 45, 49, 49, 55, 55, 71, 71, 74, 74, 80, 80, 94, 94, 98, 98, 104, 104, 112, 112, 116, 116, 128, 128, 133, 133, 137, 137, 139, 139, 148, 148, 153, 153, 157, 157, 162, 162, 170, 170, 180, 180, 186, 186, 191, 191, 193, 193, 246, 246, 258, 258, 261, 261, 310, 310, 318, 318, 329, 329, 336, 336, 345, 345, 349, 349, 355, 355, 356, 356, 364, 364, 371, 371, 380, 380, 386, 386, 406, 406, 684, 684, 690, 690, 705, 705, 714, 714, 723, 723, 728, 728, 753, 753, 755, 755, 1154, 1154, 1190, 1190, 1644, 1644, 1649, 1649, 1662, 1662, 1669, 1669, 1995, 1995, 1997, 1997, 2008, 2008, 2012, 2012, 3359, 3359, 3360, 3360, 3370, 3370, 3371, 3371, 3409, 3409, 3412, 3412, 3511, 3511, 3512, 3512, 3526, 3526, 3527, 3527]}, "dispersion_cm-1": {"(ζ, 0, 0)": {"ζ = 0": [0, 0, 0, 46, 52, 55, 57, 60, 67, 69, 77, 77, 79, 90, 91, 94, 96, "…", 3513, 3524, 3525, 3527, 3529], "ζ = 1/2*": [20, 22, 41, 42, 46, 52, 56, 58, 66, 72, 74, 79, 85, 86, 92, "…", 3513, 3524, 3525, 3527, 3530], "ζ = 1": [29, 33, 37, 41, 46, 53, 58, 65, 66, 72, 73, 82, 83, 86, 89, "…", 3513, 3524, 3525, 3527, 3530]}, "(0, ζ, 0)": {"ζ = 0": [0, 0, 0, 51, 52, 53, 56, 60, 67, 69, 77, 77, 79, 90, 91, 94, 94, "…", 3512, 3524, 3525, 3527, 3532], "ζ = 1/2*": [19, 24, 39, 44, 47, 52, 54, 61, 66, 75, 76, 79, 80, 85, 88, "…", 3512, 3524, 3525, 3528, 3531], "ζ = 1": [29, 33, 37, 41, 46, 53, 58, 65, 66, 72, 73, 82, 83, 86, 89, "…", 3513, 3524, 3525, 3527, 3530]}, "(0, 0, ζ)": {"ζ = 0": [0, 0, 0, 46, 52, 54, 59, 60, 67, 69, 77, 77, 79, 90, 91, 94, 95, "…", 3512, 3524, 3525, 3527, 3529], "ζ = 1/4*": [23, 28, 40, 45, 48, 49, 57, 60, 68, 73, 74, 78, 80, 81, 84, "…", 3512, 3525, 3526, 3527, 3529], "ζ = 1/2": [37, 37, 45, 45, 49, 49, 55, 55, 71, 71, 74, 74, 80, 80, 94, 94, 98, 98, 104, 104, 112, 112, 116, 116, 128, 128, 133, 133, 137, 137, "…", 3412, 3412, 3511, 3511, 3512, 3512, 3526, 3526, 3527, 3527]}}, "density_of_states": {"bin_width_cm-1": 200, "percent_of_modes": [36, 22, 1, 12, 0, 3, 0, 0, 6, 3, 3, 0, 0, 0, 0, 0, 6, 9]}, "mean_frequency_cm-1": 949, "mean_frequency_by_element_cm-1": {"K": 120, "Zn": 170, "C": 610, "N": 437, "H": 1565}, "debye_temperature_of_the_mean_frequency_K": 1820, "widest_gap_cm-1": 1346, "branch_groups": [{"branches": 50, "range_cm-1": [0, 201], "kinetic_energy_percent": {"C": 32, "K": 24, "N": 20, "H": 17}}, {"branches": 6, "range_cm-1": [245, 266], "kinetic_energy_percent": {"C": 84, "H": 13}}, {"branches": 26, "range_cm-1": [310, 408], "kinetic_energy_percent": {"C": 59, "H": 31}}, {"branches": 4, "range_cm-1": [679, 695], "kinetic_energy_percent": {"H": 77, "C": 23}}, {"branches": 8, "range_cm-1": [704, 730], "kinetic_energy_percent": {"H": 79, "C": 21}}, {"branches": 4, "range_cm-1": [751, 760], "kinetic_energy_percent": {"H": 81, "C": 19}}, {"branches": 2, "range_cm-1": [1154, 1164], "kinetic_energy_percent": {"H": 86, "N": 14}}, {"branches": 2, "range_cm-1": [1177, 1202], "kinetic_energy_percent": {"H": 86, "N": 14}}, {"branches": 8, "range_cm-1": [1638, 1672], "kinetic_energy_percent": {"H": 95}}, {"branches": 4, "range_cm-1": [1994, 1998], "kinetic_energy_percent": {"C": 91}}, {"branches": 4, "range_cm-1": [2008, 2013], "kinetic_energy_percent": {"C": 90}}, {"branches": 4, "range_cm-1": [3359, 3362], "kinetic_energy_percent": {"H": 86, "C": 14}}, {"branches": 4, "range_cm-1": [3370, 3372], "kinetic_energy_percent": {"H": 86, "C": 14}}, {"branches": 4, "range_cm-1": [3409, 3414], "kinetic_energy_percent": {"H": 98}}, {"branches": 4, "range_cm-1": [3510, 3513], "kinetic_energy_percent": {"H": 92}}, {"branches": 4, "range_cm-1": [3524, 3532], "kinetic_energy_percent": {"H": 92}}], "zero_point_energy_meV_per_atom": 176.4, "vibrational_free_energy_meV_per_atom": {"50 K": 176, "100 K": 174, "200 K": 163, "298 K": 146, "600 K": 67, "1000 K": -81}, "vibrational_entropy_J_per_K_mol_atoms": {"50 K": 2.4, "100 K": 6.5, "200 K": 13.7, "298 K": 19.2, "600 K": 30.6, "1000 K": 40.3}, "isochoric_heat_capacity_J_per_K_mol_atoms": {"50 K": 4.0, "100 K": 8.1, "200 K": 12.5, "298 K": 14.7, "600 K": 17.9, "1000 K": 20.2}, "isochoric_specific_heat_at_298_K_J_per_g_K": 1.22, "mean_on_site_force_constant_N_per_m": {"K": 41, "Zn": 178, "C": 675, "N": 761, "H": 249}, "rms_displacement_along_one_axis_at_298_K_Å": null, "rms_displacement_along_one_axis_at_0_K_Å": null, "rms_displacement_by_axis_at_298_K_Å": null}, "structure": {"cell": {"a": 14.693, "b": 12.473, "c": 7.048, "beta": 111.52}, "sites": [["K", "4c", 0.25, 0.25, 0], ["K", "4e", 0, 0.1121, 0.25], ["Zn", "4e", 0, 0.8196, 0.25], ["C", "8f", 0.0752, 0.2656, 0.6118], ["C", "8f", 0.0994, 0.0889, 0.96], ["C", "8f", 0.1259, 0.3039, 0.5241], ["C", "8f", 0.1607, 0.0329, 0.0853], ["N", "8f", 0.119, 0.4199, 0.0441], ["H", "8f", 0.059, 0.3873, 0.0616], ["H", "8f", 0.1028, 0.4174, 0.8907], ["H", "8f", 0.1189, 0.499, 0.0789], ["H", "8f", 0.1692, 0.3364, 0.4446], ["H", "8f", 0.2126, 0.0172, 0.6964]], "relaxed_in": "r²SCAN+rVV10", "starting_structure": "a measured one from the Crystallography Open Database"}, "ground_state": {"method": "r²SCAN+rVV10", "program": "dft", "energy_above_hull_meV_per_atom": 384, "magnetic_order": "none"}, "notes_on_the_results": {"notes": ["The zone's boundary is listed only where a wave doubles the cell. The softest mode there has 38% of its kinetic energy on C, 27% on Zn and 26% on K. H moves furthest.", "A mode at Γ or on the zone's boundary is too soft, beside the calculation's noise, to be sure of its frequency or that it's real, so the displacements are unsettled and may be far off, and the sums at 50 to 200 K are less sure than the rest.", "The remaining notes are on the crystal's structure and ground state.", "Its volume ends 7% smaller than in the measured structure from which it began."]}, "run_times": {"this_property": ["r²SCAN+rVV10 single point, 324 runs: from 8 s (46 atoms, 24 k-points) to 43 s (92 atoms, 12 k-points) on 16 vCPUs, summing to 1.7 h.", "r²SCAN DFPT permittivity and Born charges with their ground state (46 atoms, 18 k-points, further k-points of its own for the field's response): 19 s on 16 vCPUs (AMD EPYC).", "phonopy, phonon spectrum and thermal properties from given force constants (46 atoms): 15 s on 4 vCPUs (AMD EPYC).", "phonopy, phonon density of states from given force constants (46 atoms): 6 s on 4 vCPUs (AMD EPYC).", "phonopy, phonon dispersion from given force constants (46 atoms): 2 s on 4 vCPUs (AMD EPYC).", "Together these used 27 vCPU-hours."]}}